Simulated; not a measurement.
{"molecule": "ZrCpF3", "what": "The cross section and rate for the ionisation of (cyclopentadienyl)trifluorozirconium by electrons, with its polarisability, in the gas", "formula": "C5H5F3Zr", "ligands": {"Cp": "cyclopentadienyl"}, "about": "Each species is calculated as one molecule in vacuum, in its lowest form found. Molecules are chosen to fill series, and some have never been made.", "series": ["The ions of MCpF3, in the gas", "The ions of ZrF3X, in the gas", "The ions of ZrCpX3, in the gas", "The ions of ZrCpFₙ, in the gas"], "method": {"structure": "The lowest form found of the neutral, a singlet, from starts that the learned potential OrbMol-v2 proposed. It was relaxed in ωB97X-D3(BJ), in PySCF.", "cross_section": "The binary-encounter-Bethe (BEB) model of Kim and Rudd (Phys. Rev. A 50, 3954), a formula with no fitted constant, on the binding and kinetic energies of Hartree–Fock orbitals from PySCF 2.15.1. Those are in def2-TZVP. The level with the largest share (100%) of the orbital that ωB97X-D3(BJ)'s ion lacks is moved to ωB97M-V's vertical ionisation energy, as is any that lies above that, and the others keep Hartree–Fock's energies, which are often too deep. The rates depend strongly on those levels, so they're rougher than the peak. It's the total over all the ions that a collision gives, but leaves out excitation followed by autoionisation. Orbitals of like energies are listed together. Atoms beyond Ne have that basis uncontracted, and SBKJC core potentials, after Huo and Kim (Chem. Phys. Lett. 319, 576). Ionisation from those cores is left out.", "on_G₀W₀'s_levels": "The same sum, on ωB97X-D3(BJ)'s orbitals in that basis, with their binding energies from PySCF's G₀W₀ (density-fitted, by analytic continuation), and with no level moved. Each estimates a band of the photoelectron spectrum, without spin–orbit coupling, though beyond about 20 eV a real band often breaks up into satellites. Levels that DFT puts deeper than 40 eV only keep DFT's energies, and are marked so. A level's make-up is Löwdin's, in the free atoms' orbitals.", "dipole_and_polarisability": "ωB97M-V without its VV10 term, in PySCF, with all electrons in x2c-TZVPPall and diffuse functions. The polarisability is the electronic part alone, from the dipole in small static fields."}, "checks_against_measurements": ["On 1 measured peak cross section of a transition metal's compound, BEB on Hartree–Fock's levels is off by 0.30 Å² (2.0%), but that is too few to judge. BEB on G₀W₀'s levels is off by 9.7%.", "The rates, and the cross sections away from the peak, aren't checked.", "On 23 measured first photoelectron bands of transition metals' compounds (mostly closed shells), G₀W₀ is off by a mean of 0.25 eV (2.6%) and at most 0.7 eV, which passes the limit of 5% that was set beforehand. Their deeper levels aren't checked.", "On 16 measured polarisabilities (of hydrides, halides, three metallocenes and OsO4), ωB97M-V is off by a mean of 0.31 Å³ (3.6%), which passes the limit of 6% that was set beforehand, as do its trends. It had no case like this one, so this counts as unchecked."], "vertical_ionisation_energy_eV": {"ωB97M-V": 9.84, "PBE0-D3(BJ)": 9.78, "r²SCAN-D4": 9.63, "B2GP-PLYP-D3(BJ)": 9.87}, "Hartree–Fock_orbitals_[binding_eV,kinetic_eV,electrons]": [[10.2, 31.8, 4, "moved to the ionisation energy"], [15.3, 37.1, 4], [15.5, 30.5, 2], [16.0, 38.5, 4], [16.5, 80.3, 6], [17.1, 77.7, 6], [17.6, 78.9, 6], [20.2, 26.4, 2], [21.1, 36.0, 4], [27.3, 41.4, 4], [32.9, 39.2, 2], [39.5, 88.4, 4], [40.5, 91.4, 2], [43.9, 55.4, 2], [44.8, 59.9, 4], [70.4, 27.8, 2], [306.7, 435.9, 10], [714.3, 1013.4, 6]], "BEB_cross_section_Å²": {"10 eV": 0.0424, "12 eV": 0.608, "15 eV": 1.39, "20 eV": 3.83, "30 eV": 8.73, "50 eV": 13.5, "70 eV": 15.2, "100 eV": 15.5, "200 eV": 13.3, "500 eV": 8.28, "1000 eV": 5.16}, "its_peak": {"eV": 92, "Å²": 15.6}, "BEB_rate_coefficient_for_Maxwellian_electrons_m³_per_s": {"kT = 2 eV": {"value": 2.8e-16, "with_the_methods'_highest_and_lowest_ionisation_energies": [2.7e-16, 3.2e-16]}, "kT = 3 eV": {"value": 2.2e-15, "with_the_methods'_highest_and_lowest_ionisation_energies": [2.2e-15, 2.4e-15]}, "kT = 5 eV": {"value": 1.5e-14, "with_the_methods'_highest_and_lowest_ionisation_energies": [1.5e-14, 1.6e-14]}, "kT = 10 eV": {"value": 8.7e-14, "with_the_methods'_highest_and_lowest_ionisation_energies": [8.7e-14, 8.9e-14]}}, "on_G₀W₀'s_levels": {"G₀W₀_levels_[binding_eV,kinetic_eV,electrons,make-up]": [[9.9, 35.7, 4, "84% C 2p"], [14.1, 43.1, 4, "68% C 2p"], [14.1, 78.4, 8, "85% F 2p"], [14.5, 62.1, 2, "60% F 2p, 26% C 2p"], [14.6, 45.1, 4, "56% C 2p, 20% H 1s"], [14.9, 53.2, 2, "47% C 2p, 45% F 2p"], [14.9, 68.6, 4, "71% F 2p"], [15.3, 78.2, 4, "82% F 2p"], [18.4, 26.6, 2, "55% C 2p, 29% H 1s"], [18.9, 36.8, 4, "49% C 2p, 25% C 2s"], [23.4, 42.2, 4, "55% C 2s, 29% C 2p"], [27.9, 39.8, 2, "62% C 2s, 23% C 2p"], [34.5, 103.1, 6, "80% F 2s"], [39.1, 45.9, 6, "83% Zr 4p"], [62.0, 27.8, 2, "96% Zr 4s", "DFT's"], [280.6, 435.4, 10, "99% C 1s", "DFT's"], [672.9, 1012.9, 6, "100% F 1s", "DFT's"]], "BEB_cross_section_Å²": {"10 eV": 0.021, "12 eV": 0.538, "15 eV": 1.52, "20 eV": 5.06, "30 eV": 10.7, "50 eV": 16.1, "70 eV": 17.8, "100 eV": 18.1, "200 eV": 15.3, "500 eV": 9.47, "1000 eV": 5.87}, "its_peak": {"eV": 89, "Å²": 18.2}, "BEB_rate_coefficient_for_Maxwellian_electrons_m³_per_s": {"kT = 2 eV": 2.9e-16, "kT = 3 eV": 2.5e-15, "kT = 5 eV": 1.8e-14, "kT = 10 eV": 1.1e-13}, "agreement": "Its first level, at 9.91 eV, is 1% above ωB97M-V's vertical ionisation energy without its spin–orbit shift. Its peak is 17% above that on Hartree–Fock's levels, and its rate at kT = 3 eV is 16% above theirs."}, "in_ωB97M-V": {"dipole_moment_D": 3.37, "mean_polarisability_Å³": 12.7}, "atoms_in_ωB97X-D3(BJ)_Å": "Zr 0.000 0.000 0.000; C -0.783 2.299 -0.621; C -1.408 1.396 -1.521; C -0.398 0.818 -2.334; C 0.850 1.351 -1.928; C 0.611 2.268 -0.868; H -1.286 2.881 0.152; H -2.475 1.173 -1.567; H -0.554 0.064 -3.106; H 1.826 1.088 -2.335; H 1.374 2.827 -0.325; F -1.098 0.234 1.556; F 1.799 -0.170 0.643; F -0.470 -1.718 -0.714", "run_times": ["ωB97X-D3(BJ) relaxations of a neutral species, with its vibrations, and its single points in four functionals and with spin–orbit coupling, and its ions at that structure, its Hartree–Fock orbitals and its dipole in small fields, in PySCF (14 atoms): 995 s on 8 vCPUs (AMD EPYC).", "ωB97X-D3(BJ) single points of a neutral and its cation, with the neutral's Hartree–Fock orbitals and G0W0 levels, in PySCF (14 atoms): 101 s on 8 vCPUs (AMD EPYC)."]}